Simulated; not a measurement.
{"formula": "ZrPd7Sb2", "space_group": "I4/mmm", "property": "Bader charges", "method": {"name": "r²SCAN, with Bader's analysis of the density", "program": "our DFT code", "known_error": "In our tests on over 100 crystals, our DFT code's and VASP's mean charges of an element differed by 0.01 e in the median, and by about 0.3 e at most, in perchlorates, where our DFT code's match a calculation with all the electrons."}, "notes": ["Sites are numbered by element in the order of the structure's list, and are given only where an element's atoms differ by 0.05 e or more.", "A Bader charge is not an oxidation state: in a salt it's usually smaller, and in an alloy it also counts how the atoms share the space.", "Our own script averages the atoms' charges, and gives any maximum of the density on a bond between two like atoms of a non-metal or metalloid to those atoms.", "Electrons between the atoms, as in an electride, count as an atom's unless the density has a maximum there.", "The values leave out spin–orbit coupling."], "structure": {"cell": {"a": 4.02, "c": 22.257}, "sites": [["Zr", "2a", 0, 0, 0], ["Pd", "2b", 0, 0, 0.5], ["Pd", "4d", 0, 0.5, 0.25], ["Pd", "8g", 0, 0.5, 0.0888], ["Sb", "4e", 0, 0, 0.3309]], "relaxed_in": "r²SCAN", "starting_structure": "a calculated one from the Alexandria database"}, "values": {"mean_charges_e": {"Zr": 1.82, "Pd": -0.41, "Sb": 0.52}, "charges_of_unlike_sites_e": {"Pd1": -0.57, "Pd2": -0.26, "Pd3": -0.45}, "mean_basin_volumes_Å3": {"Zr": 12.5, "Pd": 18.3, "Sb": 19.8}}, "ground_state": {"method": "r²SCAN", "program": "our DFT code", "energy_above_hull_meV_per_atom": 32, "magnetic_order": "none"}, "run_times": {"this_property": ["Our DFT code, r²SCAN single point with Bader charges (10 atoms, 576 k-points): 25 s on 4 vCPUs (AMD EPYC)."]}}